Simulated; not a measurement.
{"material": "amorphous W₆₅Si₃₅", "family": "amorphous metals", "design": {"base": "W", "second": "Si", "second_percent": 35, "third": null, "third_percent": 0, "fourth": null, "fourth_percent": 0}, "nominal_atomic_percent": {"Si": 35.0, "W": 65.0}, "method": "One cell of this glass, which learned potentials quenched from the melt and DFT then relaxed. One cell's values scatter about the glass's. So fast a quench leaves more disorder than a real glass has, and the composition may really crystallise or unmix. VASP then calculated the cells in r²SCAN at one k-point, without spin. A cell counts as relaxed if no force is over 0.15 eV/Å. For the moduli, our DFT code relaxed the atoms of this cell further, to a tolerance of 0.01 eV/Å, in r²SCAN at one k-point, at VASP's volume and with spin treated as in VASP. Atoms moved by up to 0.16 Å, so the moduli are of a slightly different structure from the other values'. Our DFT code then relaxed the atoms again under each of six strains, at ±1%. A cell gives no moduli if an atom then moves by over 0.15 Å. One k-point is coarse for a metal, so a finer mesh could move the moduli either way. The moduli are Voigt's averages, an upper bound. Neighbours are counted within the mean of their solid-angle shells, and their means are over the atoms. The mean bond length averages each kind of bond's median. The formation energy is from the elements' crystals and molecules, whose runs had their own cutoff and k-meshes, with no correction.", "check_against_measurements": {"summary": "Against measurements on amorphous metals, this method's mean error, and its root-mean-square error in a change, were: density 3% high and 9% (31 cases); Young's modulus 9% low and 17% (58 cases, and 2 with no value). Over amorphous materials of all sorts, they were 1% high and 2% for 50 bond lengths, and 1% high and 13% for 53 coordination numbers. No formation energy or thermal conductivity was compared. Magnetisations were compared almost only for alloys rich in Fe, Co and Ni. The spins start parallel, so a dilute alloy can keep a moment here and really be no ferromagnet, as Co₄₅Y₅₅ did, with 0.12 T. Moduli for which DFT relaxed the atoms under strain, as here, weren't compared with measurements. In those that were, a learned potential proposed how the atoms shift, which relaxes them less fully, and so gives stiffer values. So this record's method is probably further below measured moduli, on average, than that comparison shows.", "properties": {"density": {"bar": "missed, with an error in a change of 9%, against a bar of 5.5% and 80% for predicting no change", "least_change_taken_as_resolved": "10%"}, "Young's modulus": {"bar": "unchecked", "least_change_taken_as_resolved": "22%"}}}, "atoms_in_the_cell": {"Si": 35, "W": 65}, "density_g_per_cm3": 14.236, "youngs_modulus_gpa": 195.636, "mean_coordination": 12.08, "mean_bond_length_angstrom": 2.782, "formation_energy_ev_per_atom": 0.119, "bulk_modulus_gpa": 238.245, "shear_modulus_gpa": 71.759, "failures": [], "structure_from_the_learned_potential": {"cubic_cell_side_angstrom": 11.467, "positions_angstrom": {"Si": [[5.566, 1.79, 4.2], [5.909, 8.021, 7.015], [9.207, 11.315, 4.304], [2.085, 2.421, 10.067], [5.859, 3.618, 0.973], [9.449, 9.258, 7.671], [0.586, 8.819, 10.231], [0.457, 7.702, 1.38], [6.175, 10.583, 1.6], [8.024, 11.117, 8.795], [1.586, 5.262, 7.323], [7.303, 8.532, 4.749], [2.406, 0.242, 6.602], [9.715, 11.196, 0.758], [7.402, 6.179, 3.3], [1.003, 9.02, 4.989], [1.641, 11.093, 2.914], [7.707, 3.258, 7.673], [5.322, 3.896, 8.751], [3.528, 2.513, 5.275], [3.3, 9.358, 7.822], [3.755, 9.224, 4.337], [0.268, 5.598, 10.011], [10.106, 3.838, 10.592], [0.765, 3.192, 1.107], [3.788, 6.822, 3.885], [3.325, 6.643, 11.286], [4.164, 5.539, 7.242], [4.904, 11.273, 11.067], [1.372, 11.206, 9.984], [7.09, 1.395, 0.028], [9.661, 6.567, 4.823], [0.561, 4.042, 3.63], [2.395, 5.519, 2.395], [7.403, 7.587, 0.8]], "W": [[5.676, 8.346, 2.86], [3.491, 0.232, 4.333], [0.325, 0.094, 5.046], [6.832, 5.697, 8.038], [10.434, 7.524, 8.99], [11.235, 1.087, 2.254], [0.524, 0.928, 8.045], [8.213, 4.593, 5.582], [0.345, 3.439, 8.588], [0.848, 10.224, 0.729], [9.505, 7.298, 2.371], [11.41, 7.197, 6.621], [4.674, 2.383, 10.568], [9.605, 5.003, 8.228], [6.242, 1.427, 8.576], [1.123, 2.584, 5.852], [8.358, 9.69, 2.485], [7.501, 3.602, 10.217], [2.909, 4.857, 9.543], [10.89, 5.414, 0.993], [3.057, 9.423, 10.494], [8.355, 7.287, 6.759], [2.725, 7.549, 6.151], [9.709, 11.465, 6.844], [3.514, 0.352, 8.947], [5.996, 10.713, 4.123], [5.713, 5.664, 10.701], [9.848, 9.02, 5.135], [4.931, 1.451, 1.827], [7.527, 10.275, 11.079], [5.598, 10.023, 8.814], [8.833, 6.197, 10.564], [7.932, 5.002, 1.124], [7.766, 0.911, 2.554], [5.256, 8.555, 0.039], [0.634, 9.687, 7.466], [7.593, 1.577, 5.57], [9.271, 1.837, 9.192], [2.689, 4.879, 5.1], [1.886, 7.339, 8.807], [9.943, 2.51, 6.768], [0.573, 6.733, 3.773], [9.325, 2.667, 1.278], [5.203, 5.995, 1.794], [7.157, 10.272, 6.597], [9.837, 2.35, 4.154], [2.892, 7.993, 1.843], [3.758, 10.378, 1.847], [7.075, 3.591, 3.275], [2.176, 2.255, 3.047], [7.378, 8.052, 9.458], [4.396, 4.007, 3.301], [11.085, 4.733, 5.832], [3.256, 3.931, 0.706], [3.186, 2.857, 7.729], [2.438, 1.032, 0.633], [5.825, 6.127, 5.187], [11.28, 1.442, 10.927], [5.6, 3.555, 6.201], [9.804, 8.65, 0.107], [4.552, 7.394, 9.021], [10.321, 10.619, 9.714], [11.002, 9.642, 2.865], [4.974, 0.597, 6.498], [9.669, 4.732, 3.229]]}}, "structure_relaxed_by_dft": {"cubic_cell_side_angstrom": 11.469, "positions_angstrom": {"Si": [[5.572, 1.783, 4.206], [6.003, 8.019, 7.024], [9.226, 11.328, 4.27], [2.066, 2.434, 10.092], [5.774, 3.692, 0.968], [9.385, 9.216, 7.679], [0.582, 8.799, 10.243], [0.446, 7.694, 1.35], [6.144, 10.603, 1.599], [8.026, 11.044, 8.759], [1.557, 5.24, 7.314], [7.334, 8.524, 4.805], [2.447, 0.314, 6.59], [9.675, 11.274, 0.662], [7.383, 6.119, 3.34], [1.002, 9.047, 4.978], [1.637, 11.046, 2.927], [7.682, 3.193, 7.696], [5.319, 3.911, 8.776], [3.524, 2.506, 5.29], [3.262, 9.364, 7.82], [3.869, 9.234, 4.439], [0.266, 5.57, 10.025], [10.147, 3.788, 10.566], [0.691, 3.052, 1.174], [3.759, 6.89, 3.886], [3.389, 6.631, 11.294], [4.084, 5.547, 7.246], [4.888, 11.305, 11.046], [1.371, 11.163, 9.954], [7.054, 1.512, 0.029], [9.708, 6.606, 4.759], [0.557, 4.08, 3.573], [2.439, 5.543, 2.389], [7.416, 7.61, 0.744]], "W": [[5.774, 8.352, 2.895], [3.508, 0.206, 4.327], [0.376, 0.143, 5.059], [6.855, 5.67, 8.099], [10.439, 7.5, 9.005], [11.171, 0.965, 2.309], [0.543, 0.916, 8.04], [8.195, 4.573, 5.61], [0.342, 3.416, 8.578], [0.8, 10.25, 0.706], [9.488, 7.261, 2.283], [11.445, 7.202, 6.616], [4.623, 2.439, 10.564], [9.551, 4.932, 8.245], [6.257, 1.363, 8.714], [1.1, 2.658, 5.861], [8.374, 9.717, 2.422], [7.522, 3.677, 10.257], [2.796, 4.887, 9.557], [11.029, 5.35, 1.024], [3.049, 9.388, 10.52], [8.439, 7.172, 6.757], [2.729, 7.587, 6.137], [9.691, 11.432, 6.85], [3.507, 0.344, 8.932], [6.048, 10.737, 4.126], [5.873, 5.811, 10.695], [9.852, 9.047, 5.164], [4.903, 1.508, 1.847], [7.481, 10.414, 11.077], [5.558, 10.013, 8.82], [8.964, 6.208, 10.652], [7.916, 4.995, 1.144], [7.774, 0.896, 2.495], [5.292, 8.583, 0.016], [0.62, 9.661, 7.46], [7.582, 1.551, 5.564], [9.275, 1.778, 9.146], [2.651, 4.881, 5.071], [1.878, 7.327, 8.811], [9.961, 2.46, 6.715], [0.65, 6.7, 3.779], [9.386, 2.722, 1.297], [5.189, 6.024, 1.855], [7.125, 10.287, 6.571], [9.758, 2.369, 4.108], [2.874, 8.015, 1.796], [3.758, 10.387, 1.86], [7.106, 3.505, 3.239], [2.113, 2.2, 3.136], [7.498, 8.116, 9.462], [4.396, 3.985, 3.346], [11.046, 4.747, 5.81], [3.114, 3.867, 0.763], [3.183, 2.901, 7.725], [2.439, 0.998, 0.635], [5.794, 6.186, 5.204], [11.279, 1.42, 10.857], [5.586, 3.631, 6.202], [9.804, 8.711, 0.114], [4.574, 7.384, 8.975], [10.327, 10.592, 9.66], [10.967, 9.605, 2.858], [5.007, 0.637, 6.523], [9.664, 4.737, 3.203]]}}, "run_times": ["tight r²SCAN relaxation in our DFT code, 5 runs (100 atoms): 29 to 67 s each on 16 vCPUs (AMD EPYC, Intel Xeon).", "r²SCAN relaxations in our DFT code at a strain of each sign, 27 runs (100 atoms): 33 to 111 s each on 16 vCPUs (AMD EPYC, Intel Xeon)."]}